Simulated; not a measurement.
{"formula": "VRu5Ga4", "space_group": "P4/mmm", "property": "relaxed structure and formation energy", "method": {"name": "r²SCAN", "program": "dft", "known_error": "On alloys and other crystals with few anions or none in our tests, it missed measured formation enthalpies by 0.05 eV per atom and volumes by 1.5% on average. Its competing phases and elements may have used any of our builds. Put on one zero, their energies agreed within 0.13 meV per atom in nine of ten, but about one magnetic run in fifty ended in another state."}, "notes": ["A learned potential took the relaxation's first steps, and DFT finished it. No distortion of lower symmetry was looked for, except any that an order of spins or orbitals brings, so the crystal may be unstable against one.", "The hull is built from a list of measured and predicted phases of these elements, in the same method. Most of those were relaxed by a learned potential and then loosely by DFT, which in a few left the potential's cell as it was.", "In our tests the cohesive energies of 22 transition metals missed by 0.4 eV per atom on average, and a compound carries its elements' errors in proportion.", "The states at the Fermi level are averaged over about 0.1 eV.", "A label such as Ru1 counts that element's sites, in the structure's order.", "The formation energy is relative to bcc V, hcp Ru and α-Ga.", "Our list of phases has no other structure of this formula, so none was compared."], "values": {"formation_energy_eV_per_atom": -0.396, "energy_above_hull_meV_per_atom": 33, "cohesive_energy_eV_per_atom": 5.15, "band_gap_eV": 0.0, "states_at_fermi_level_per_eV_per_atom": 0.58, "unenhanced_sommerfeld_coefficient_mJ_per_K2_per_mol_of_atoms": 1.38, "density_g_per_cm3": 10.31, "volume_Å3_per_atom": 13.45, "magnetic_order": "none", "dimensions_of_bonding": 3, "is_polar": false, "nearest_neighbours_Å": {"Ru–Ga": 2.56, "V–Ru": 2.56}, "neighbours": {"V": "8 Ru at 2.56 Å, 2 Ga at 3.00 Å and 4 V at 3.00 Å", "Ru1": "8 Ga at 2.60 Å and 6 Ru (4 at 3.00 and 2 at 3.02 Å)", "Ru2": "4 V at 2.56 Å, 4 Ga at 2.64 Å and 6 Ru (1 at 2.87 and 5 at 3.00 Å)", "Ru3": "8 Ga (4 at 2.56 and 4 at 2.61 Å) and 6 Ru (5 at 3.00 and 1 at 3.02 Å)", "Ga1": "8 Ru (4 at 2.56 and 4 at 2.64 Å), 5 Ga (1 at 2.96 and 4 at 3.00 Å) and 1 V at 3.00 Å", "Ga2": "8 Ru (4 at 2.60 and 4 at 2.61 Å) and 6 Ga (1 at 2.96, 1 at 2.99 and 4 at 3.00 Å)"}, "lowest_mixture_of_other_formulas": [{"formula": "VRu6Ga5", "space_group": "Immm", "share_of_atoms": 0.9, "formation_energy_eV_per_atom": -0.415, "structure_is_from": "Alexandria"}, {"formula": "Ru2VGa", "space_group": "Fm-3m", "share_of_atoms": 0.1, "formation_energy_eV_per_atom": -0.554, "structure_is_from": "the Materials Project"}], "energy_above_that_mixture_meV_per_atom": 33}, "structure": {"cell": {"a": 3.003, "c": 14.919}, "sites": [["V", "1a", 0, 0, 0], ["Ru", "1d", 0.5, 0.5, 0.5], ["Ru", "2h", 0.5, 0.5, 0.0963], ["Ru", "2h", 0.5, 0.5, 0.2974], ["Ga", "2g", 0, 0, 0.2012], ["Ga", "2g", 0, 0, 0.3997]], "relaxed_in": "r²SCAN", "before_relaxation": {"source": "a calculated one from the Alexandria database", "space_group": "P4/mmm", "cell": {"a": 3.033, "c": 15.065}, "sites": [["V", "1a", 0, 0, 0], ["Ru", "1d", 0.5, 0.5, 0.5], ["Ru", "2h", 0.5, 0.5, 0.0961], ["Ru", "2h", 0.5, 0.5, 0.2976], ["Ga", "2g", 0, 0, 0.2005], ["Ga", "2g", 0, 0, 0.3991]]}}, "notes_on_the_results": {"notes": ["No lower state came from starting with parallel or opposed spins."]}, "run_times": {"relaxation_and_ground_state": ["The learned potential PET-OMat, first guess at the structure, which DFT may not use (10 atoms): 8 s on 4 vCPUs (AMD EPYC).", "r²SCAN single point, 8 runs (10 atoms): from 10 s (400 k-points, light settings) to 23 s (324 k-points, spin-polarised, light settings) on 4 vCPUs (AMD EPYC), summing to 2.1 min.", "r²SCAN single point, 4 runs (20 atoms, spin-polarised, light settings): from 14 s to 21 s (both of those: 200 k-points) on 16 vCPUs (AMD EPYC), summing to 67 s.", "r²SCAN relaxation (10 atoms, 288 k-points, 6 steps): 21 s on 4 vCPUs (AMD EPYC).", "r²SCAN single point with band energies (10 atoms, 324 k-points, bands at 169 k-points): 11 s on 16 vCPUs (AMD EPYC).", "Together these used 31 vCPU-minutes."]}}